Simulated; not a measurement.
{"material": "amorphous Al₅₀Y₅₀ oxynitride with 29% N", "nominal_atomic_percent": {"Al": 21.64, "N": 16.45, "O": 40.26, "Y": 21.64}, "how_its_cells_were_made": "The learned potential PET-MAD-S 1.6 cooled 6 melts of about 97 atoms (starting temperature 3600 to 4100 K) at 79 to 91 K/ps, with its pressure corrected to DFT's, to 45% of their starting temperature, and then to 300 K in a few ps. VASP, in r²SCAN+rVV10 without spin, then relaxed each glass's atoms and volume at 0 K. Springs kept the hot anions from pairing. So fast a quench leaves more disorder than a real glass has, and the composition may really crystallise or unmix.", "cell": "Number 6 of 6. One cell's values scatter about the glass's.", "atoms_in_the_cell": {"Al": 21, "N": 16, "O": 39, "Y": 21}, "structure": {"method": "A learned potential's quench, last relaxed in r²SCAN+rVV10 by our DFT code.", "cubic_cell_side_angstrom": 10.984, "positions_angstrom": {"Al": [[3.96, 10.77, 4.79], [2.72, 2.71, 3.67], [8.9, 10.81, 10.75], [9.9, 9.15, 5.01], [5.19, 9.71, 7.44], [10.87, 3.87, 4.66], [7.15, 0.94, 1.73], [9.98, 8.61, 8.62], [5.35, 2.63, 3.53], [2.71, 6.17, 0.98], [5.04, 5.26, 3.23], [8.09, 3.99, 2.16], [7.96, 2.78, 10.51], [1.03, 0.96, 5.42], [4.55, 2.55, 9.62], [7.09, 4.04, 8.55], [7.89, 0.28, 8.49], [0.48, 0.51, 0.54], [7.76, 6.82, 0.98], [10.22, 10.87, 6.66], [7.36, 7.12, 8.75]], "N": [[8.78, 1.33, 9.71], [10.33, 8.96, 6.78], [3.53, 9.57, 8.4], [3.62, 4.05, 10.18], [4.0, 4.02, 4.04], [9.26, 6.9, 8.69], [5.38, 10.04, 5.63], [10.54, 10.9, 4.75], [10.0, 10.58, 1.15], [6.27, 3.08, 9.9], [7.91, 5.02, 0.68], [9.4, 3.74, 3.46], [0.57, 0.97, 7.22], [6.37, 8.29, 7.77], [1.07, 2.49, 4.43], [2.18, 7.58, 2.04]], "O": [[0.64, 5.47, 4.5], [0.26, 2.05, 1.37], [1.2, 5.19, 1.0], [10.01, 3.99, 6.27], [10.51, 8.28, 3.61], [8.6, 0.54, 6.91], [4.43, 5.88, 1.66], [6.19, 10.94, 8.43], [2.32, 8.11, 5.0], [8.76, 3.92, 9.23], [8.72, 9.75, 9.27], [0.58, 4.26, 9.35], [0.94, 1.33, 9.98], [3.79, 1.14, 10.36], [6.92, 7.81, 2.2], [3.76, 10.03, 3.2], [5.62, 1.55, 2.16], [6.5, 2.26, 4.82], [7.24, 10.62, 0.54], [4.43, 9.32, 0.59], [9.5, 7.22, 1.14], [7.97, 0.3, 3.11], [3.64, 4.95, 6.87], [1.83, 10.48, 1.09], [2.9, 2.36, 1.98], [1.39, 6.6, 7.13], [3.95, 2.15, 7.95], [8.11, 2.37, 1.3], [6.75, 3.58, 6.95], [2.33, 10.74, 5.46], [3.04, 6.78, 10.33], [8.19, 6.22, 5.67], [5.02, 6.71, 4.26], [6.46, 5.62, 8.76], [8.16, 9.12, 4.69], [6.5, 4.23, 3.08], [4.0, 1.55, 4.41], [6.93, 7.46, 10.51], [0.64, 8.88, 9.24]], "Y": [[10.01, 1.5, 2.95], [4.63, 8.14, 2.45], [2.42, 8.85, 10.53], [2.53, 0.67, 8.52], [10.47, 2.48, 8.52], [3.82, 0.47, 1.41], [8.72, 9.18, 2.39], [1.81, 3.16, 0.24], [10.19, 6.24, 6.68], [4.71, 3.18, 6.28], [9.91, 5.53, 10.32], [2.51, 5.33, 8.69], [1.59, 9.35, 3.31], [5.5, 5.15, 10.7], [2.72, 6.02, 5.22], [0.15, 6.43, 2.54], [5.94, 9.4, 10.08], [6.62, 7.76, 5.59], [1.78, 8.8, 7.0], [7.95, 4.1, 5.23], [7.24, 0.21, 5.18]]}}, "density": {"method": "The volume that VASP's r²SCAN+rVV10 gave after the learned potential's quench.", "known_error": "It was 4% from the measured density (root mean square) in 45 oxide glasses and dense films.", "g_per_cm3": 4.11}, "thermal_conductivity": {"method": "Calculated by the harmonic theory of Allen and Feldman, in r²SCAN+rVV10 without spin, by our plane-wave PAW DFT code. That relaxed the cell's atoms again at its volume, to 0.003 eV/Å, and found its force constants by perturbation theory, at 500 eV and Γ. They were interpolated to 4×4×4 wavevectors, with the long-ranged forces of the Born charges. A mode's diffusivity sums its couplings to the others by the heat flux, and we gave that sum's delta function a Gaussian's standard deviation of 1.3 meV, which is four spacings of the lower half of the modes. The modes have Bose–Einstein statistics, and the structure is frozen at every temperature. Anharmonicity, the long free paths of sound waves, any electrons' heat and a film's interfaces are left out.", "known_error": "It usually reads low, and it failed its check on films. For about 55 bulk oxide glasses at room temperature, it gave a median 0.8 of the measured value, and 0.65 to 1.1 for eight in ten. About a quarter of those were measured as diffusivities, which we multiplied by our own heat capacities. For 19 oxide and nitride films the median was 0.8 too, but that range was 0.5 to 1.6, and it predicted the changes between one laboratory's films no better than assuming none. In–Zn and In–Ga–Zn oxides read 0.45 to 0.75, and no oxide of Hf or Zr could be checked. Other temperatures are nearly unchecked, and the cold values can be much lower still, as Si₃N₄'s was at 100 K.", "at_300_k_w_per_m_k": 0.885, "along_x_y_and_z_at_300_k_w_per_m_k": [0.9, 0.876, 0.88], "by_temperature_w_per_m_k": {"100 K": 0.432, "150 K": 0.606, "200 K": 0.732, "250 K": 0.821, "300 K": 0.885, "400 K": 0.966, "500 K": 1.01, "600 K": 1.04}}, "dielectric_response": {"method": "Perturbation theory in r²SCAN+rVV10 by our DFT code, on a shifted 2×2×2 mesh, with the ions' part from the harmonic modes at Γ. One soft mode can dominate that part in a cell.", "known_error": "These weren't themselves checked against measurements. In 356 oxide cells both constants were a median 2% above those of a method in VASP, whose static constant erred by about 25% against measured oxides. That one was 1.6 to 1.8 times too high for five of nine films with much La or Zr, and only 0.4 to 0.6 of the four highest measured constants, those of Nb₂O₅, SrTa₂O₆, LaLuO₃ and a bismuth borate.", "electronic_dielectric_constant": 3.85, "static_dielectric_constant": 14.4, "mean_born_charges_e": {"Al": 2.52, "N": -2.55, "O": -2.25, "Y": 3.6}}, "run_times": ["r²SCAN+rVV10 relaxation, perturbation theory with a field and Allen–Feldman sums in our DFT code (97 atoms): 481 s on 16 vCPUs (AMD EPYC)."]}